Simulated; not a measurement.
{"formula": "BaSrHfZrO6", "space_group": "P2_1", "property": "Raman spectrum", "method": {"name": "harmonic modes at Γ, from force constants, Born charges and Raman tensors by perturbation theory in r²SCAN, with Placzek's formula for a powder's areas at 532 nm and 300 K, off resonance", "program": "The DFT code, with our own scripts for the modes, their symmetries and their areas", "known_error": "In our tests on 40 insulators, half of 110 measured Raman lines were met within 1.4%, and nine in ten within 7%; the line of largest area was the one that is measured strongest in 8 of 10 crystals (whose spectra we took from memory), and no efficiency was set against a measured one."}, "notes": ["Strongest means of largest area. Widths aren't calculated, and a narrow line may stand taller.", "Only a few kinds of bond are examined in naming a mode's motion, so it may also stretch others.", "Polar modes are given at their transverse frequencies, with only the Raman area that is scattered within about 15 cm⁻¹ of those. Their longitudinal and oblique waves scatter at other frequencies, and are left out of the lines, the total and the shares.", "Stability away from Γ wasn't calculated.", "The values leave out spin–orbit coupling.", "The remaining notes are on the crystal's structure and ground state.", "The gap in r²SCAN is typically 20 to 30% too narrow, by our tests."], "values": {"lines_allowed_by_symmetry": 57, "strongest_line_cm-1": 58, "strongest_line_percent_of_area": 28, "strongest_line_efficiency_1e-9_per_cm_per_sr": 53, "total_efficiency_1e-9_per_cm_per_sr": 190, "lines": [{"frequency_cm-1": 36, "symmetry": "A", "area_percent_of_strongest": null, "kinetic_energy_and_motion": "O 52%, Sr 34%"}, {"frequency_cm-1": 46, "symmetry": "B", "area_percent_of_strongest": null, "kinetic_energy_and_motion": "O 76%, Sr 23%"}, {"frequency_cm-1": 58, "symmetry": "B", "area_percent_of_strongest": 100, "kinetic_energy_and_motion": "O 98%"}, {"frequency_cm-1": 82, "symmetry": "A", "area_percent_of_strongest": "<1", "kinetic_energy_and_motion": "Ba 39%, Sr 38%"}, {"frequency_cm-1": 86, "symmetry": "B", "area_percent_of_strongest": 24, "kinetic_energy_and_motion": "Sr 37%, Ba 31%, O 18%"}, {"frequency_cm-1": 95, "symmetry": "A", "area_percent_of_strongest": "<1", "kinetic_energy_and_motion": "Sr 49%, O 20%, Ba 17%"}, {"frequency_cm-1": 102, "symmetry": "A", "area_percent_of_strongest": 1, "kinetic_energy_and_motion": "Ba 32%, Sr 27%, O 27%"}, {"frequency_cm-1": 104, "symmetry": "B", "area_percent_of_strongest": 7, "kinetic_energy_and_motion": "Ba 46%, Sr 39%"}, {"frequency_cm-1": 106, "symmetry": "B", "area_percent_of_strongest": 5, "kinetic_energy_and_motion": "Hf 42%, Zr 23%, O 15%"}, {"frequency_cm-1": 110, "symmetry": "A", "area_percent_of_strongest": 1, "kinetic_energy_and_motion": "Ba 30%, Hf 23%, Sr 21%"}, {"frequency_cm-1": 111, "symmetry": "A", "area_percent_of_strongest": 4, "kinetic_energy_and_motion": "Ba 35%, Sr 28%, O 17%"}, {"frequency_cm-1": 113, "symmetry": "B", "area_percent_of_strongest": 27, "kinetic_energy_and_motion": "Ba 52%, Sr 38%"}, {"frequency_cm-1": 114, "symmetry": "A", "area_percent_of_strongest": 7, "kinetic_energy_and_motion": "Ba 57%, Sr 26%"}, {"frequency_cm-1": 117, "symmetry": "B", "area_percent_of_strongest": 3, "kinetic_energy_and_motion": "Sr 37%, O 23%, Ba 22%"}, {"frequency_cm-1": 121, "symmetry": "A", "area_percent_of_strongest": 2, "kinetic_energy_and_motion": "Hf 73%, Zr 22%"}, {"frequency_cm-1": 129, "symmetry": "A", "area_percent_of_strongest": 21, "kinetic_energy_and_motion": "Ba 41%, Sr 37%, O 19%"}, {"frequency_cm-1": 133, "symmetry": "B", "area_percent_of_strongest": 1, "kinetic_energy_and_motion": "Sr 32%, Ba 28%, Hf 19%"}, {"frequency_cm-1": 142, "symmetry": "B", "area_percent_of_strongest": "<1", "kinetic_energy_and_motion": "Ba 51%, Sr 41%"}, {"frequency_cm-1": 181, "symmetry": "A", "area_percent_of_strongest": 25, "kinetic_energy_and_motion": "O 82%"}, {"frequency_cm-1": 191, "symmetry": "B", "area_percent_of_strongest": 2, "kinetic_energy_and_motion": "O 61%, Hf 18%, Zr 17%"}, {"frequency_cm-1": 193, "symmetry": "A", "area_percent_of_strongest": "<1", "kinetic_energy_and_motion": "O 56%, Hf 33%"}, {"frequency_cm-1": 195, "symmetry": "B", "area_percent_of_strongest": "<1", "kinetic_energy_and_motion": "O 54%, Hf 30%"}, {"frequency_cm-1": 198, "symmetry": "A", "area_percent_of_strongest": "<1", "kinetic_energy_and_motion": "O 76%, Zr 18%"}, {"frequency_cm-1": 200, "symmetry": "B", "area_percent_of_strongest": "<1", "kinetic_energy_and_motion": "O 64%, Hf 29%"}, {"frequency_cm-1": 211, "symmetry": "A", "area_percent_of_strongest": "<1", "kinetic_energy_and_motion": "O 88%"}, {"frequency_cm-1": 214, "symmetry": "A", "area_percent_of_strongest": 2, "kinetic_energy_and_motion": "O 64%, Zr 25%"}, {"frequency_cm-1": 217, "symmetry": "B", "area_percent_of_strongest": "<1", "kinetic_energy_and_motion": "O 81%"}, {"frequency_cm-1": 221, "symmetry": "A", "area_percent_of_strongest": "<1", "kinetic_energy_and_motion": "O 81%"}, {"frequency_cm-1": 242, "symmetry": "A", "area_percent_of_strongest": "<1", "kinetic_energy_and_motion": "O 44%, Zr 40%"}, {"frequency_cm-1": 250, "symmetry": "B", "area_percent_of_strongest": "<1", "kinetic_energy_and_motion": "O 77%, Zr 17%"}, {"frequency_cm-1": 266, "symmetry": "B", "area_percent_of_strongest": "<1", "kinetic_energy_and_motion": "O 87%"}, {"frequency_cm-1": 267, "symmetry": "A", "area_percent_of_strongest": "<1", "kinetic_energy_and_motion": "O 99%"}, {"frequency_cm-1": 274, "symmetry": "A", "area_percent_of_strongest": "<1", "kinetic_energy_and_motion": "Zr 71%, Hf 20%"}, {"frequency_cm-1": 280, "symmetry": "B", "area_percent_of_strongest": "<1", "kinetic_energy_and_motion": "Zr 67%, Hf 20%"}, {"frequency_cm-1": 281, "symmetry": "B", "area_percent_of_strongest": "<1", "kinetic_energy_and_motion": "O 45%, Zr 41%"}, {"frequency_cm-1": 291, "symmetry": "A", "area_percent_of_strongest": "<1", "kinetic_energy_and_motion": "O 99%"}, {"frequency_cm-1": 295, "symmetry": "B", "area_percent_of_strongest": "<1", "kinetic_energy_and_motion": "O 91%"}, {"frequency_cm-1": 315, "symmetry": "B", "area_percent_of_strongest": "<1", "kinetic_energy_and_motion": "O 93%"}, {"frequency_cm-1": 332, "symmetry": "B", "area_percent_of_strongest": "<1", "kinetic_energy_and_motion": "O 47%, Zr 32%"}, {"frequency_cm-1": 349, "symmetry": "A", "area_percent_of_strongest": 7, "kinetic_energy_and_motion": "O 63%, Zr 23%"}, {"frequency_cm-1": 384, "symmetry": "B", "area_percent_of_strongest": 10, "kinetic_energy_and_motion": "O 96%"}, {"frequency_cm-1": 385, "symmetry": "A", "area_percent_of_strongest": 7, "kinetic_energy_and_motion": "O 99%"}, {"frequency_cm-1": 398, "symmetry": "A", "area_percent_of_strongest": 28, "kinetic_energy_and_motion": "O 94%"}, {"frequency_cm-1": 424, "symmetry": "B", "area_percent_of_strongest": 2, "kinetic_energy_and_motion": "O 100%"}, {"frequency_cm-1": 434, "symmetry": "A", "area_percent_of_strongest": 7, "kinetic_energy_and_motion": "O 77%"}, {"frequency_cm-1": 469, "symmetry": "A", "area_percent_of_strongest": 2, "kinetic_energy_and_motion": "O 97%; stretches Zr–O and Hf–O"}, {"frequency_cm-1": 497, "symmetry": "B", "area_percent_of_strongest": "<1", "kinetic_energy_and_motion": "O 98%; stretches Hf–O and Zr–O"}, {"frequency_cm-1": 503, "symmetry": "B", "area_percent_of_strongest": "<1", "kinetic_energy_and_motion": "O 99%; stretches Hf–O and Zr–O"}, {"frequency_cm-1": 506, "symmetry": "A", "area_percent_of_strongest": 2, "kinetic_energy_and_motion": "O 99%; stretches Hf–O and Zr–O"}, {"frequency_cm-1": 510, "symmetry": "A", "area_percent_of_strongest": "<1", "kinetic_energy_and_motion": "O 99%; stretches Hf–O and Zr–O"}, {"frequency_cm-1": 522, "symmetry": "B", "area_percent_of_strongest": "<1", "kinetic_energy_and_motion": "O 99%; stretches Hf–O and Zr–O"}, {"frequency_cm-1": 562, "symmetry": "B", "area_percent_of_strongest": 12, "kinetic_energy_and_motion": "O 100%; stretches Hf–O and Zr–O"}, {"frequency_cm-1": 570, "symmetry": "A", "area_percent_of_strongest": 26, "kinetic_energy_and_motion": "O 100%; stretches Hf–O and Zr–O"}, {"frequency_cm-1": 570, "symmetry": "A", "area_percent_of_strongest": 3, "kinetic_energy_and_motion": "O 100%; stretches Hf–O and Zr–O"}, {"frequency_cm-1": 735, "symmetry": "B", "area_percent_of_strongest": "<1", "kinetic_energy_and_motion": "O 99%; stretches Hf–O and Zr–O"}, {"frequency_cm-1": 781, "symmetry": "B", "area_percent_of_strongest": "<1", "kinetic_energy_and_motion": "O 100%; stretches Hf–O and Zr–O"}, {"frequency_cm-1": 810, "symmetry": "A", "area_percent_of_strongest": 13, "kinetic_energy_and_motion": "O 100%; stretches Hf–O and Zr–O"}], "optical_modes_by_where_symmetry_allows_them": {"Raman and infrared": "29A + 28B"}, "mean_electronic_permittivity": 4.29}, "structure": {"cell": {"a": 5.881, "b": 5.869, "c": 8.274, "beta": 90.02}, "sites": [["Ba", "2a", 0.2453, 0, 0.0001], ["Sr", "2a", 0.2508, 0.9831, 0.4999], ["Hf", "2a", 0.2495, 0.4947, 0.2545], ["Zr", "2a", 0.2494, 0.4946, 0.7454], ["O", "2a", 0.0105, 0.7582, 0.7702], ["O", "2a", 0.0123, 0.7567, 0.2298], ["O", "2a", 0.186, 0.504, 0.4993], ["O", "2a", 0.293, 0.4949, 0.0012], ["O", "2a", 0.4876, 0.2353, 0.286], ["O", "2a", 0.4898, 0.2335, 0.714]], "relaxed_in": "r²SCAN", "starting_structure": "a calculated one from the Materials Project"}, "ground_state": {"method": "r²SCAN", "program": "dft", "energy_above_hull_meV_per_atom": 12, "magnetic_order": "none"}, "notes_on_the_results": {"notes": ["Its lines under 50 cm⁻¹ aren't counted among the strongest, in the shares or in the efficiencies. They lie close to the laser's own line, and their areas go nearly as the inverse square of an unsure frequency. As calculated, and in percent of the strongest line above 50 cm⁻¹, those areas are 10 at 36 and 167 at 46 cm⁻¹.", "In the vibration at 58 cm⁻¹, with the largest move of an atom taken as 0.1 Å, the first-order changes of length include −0.08 to +0.08 Å for Sr–O (2.57 to 3.08 Å long, and changing most at 2.70) and −0.08 to +0.08 Å for Ba–O (2.72 to 3.24 Å long, and changing most at 2.86).", "For the three strongest lines above 50 cm⁻¹, the sites with at least 15% of the kinetic energy are: O6 (26%), O5 (26%), O2 (23%) and O1 (22%) in the B line at 58 cm⁻¹; O3 (37%), O6 (20%) and O5 (20%) in the A line at 398 cm⁻¹; Ba (52%) and Sr (38%) in the B line at 113 cm⁻¹. An element's sites are numbered in the structure's order.", "The remaining notes are on the crystal's structure and ground state.", "An estimate puts this formula's other structure higher. It rests on a stored DFT result in the DFT code's r²SCAN+rVV10, shifted by a fit to the scale of the DFT code's r²SCAN. Only the shift depends on a structure that a learned potential relaxed."]}, "run_times": {"this_property": ["r²SCAN DFPT Γ-point phonons, permittivity and Born charges with their ground state (20 atoms, 36 k-points, further k-points of its own for the field's response): 60 s on 16 vCPUs (AMD EPYC).", "r²SCAN DFPT Raman tensors and χ⁽²⁾ with their ground state (20 atoms, 18 k-points, 48-point k-mesh for the density and further k-points of its own for the field's response): 1.8 min on 16 vCPUs (AMD EPYC).", "Together these used 45 vCPU-minutes."]}}